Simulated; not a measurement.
{"title": "A matched pair for the selective deposition of Si: SiH₃Cl, with no inhibitor, on Cl-terminated SiGe and on SiO₂", "precursor": "SiH₃Cl [chlorosilane]", "series": ["Selective deposition: SiH₃Cl [chlorosilane], with no inhibitor, on two surfaces. The first is each member in turn, and the second is amorphous SiO₂ with 4.1 OH per nm²", "Selective deposition: each precursor, with no inhibitor, on two surfaces. The first is Si₀.₅Ge₀.₅(100)-(2×1), with one Cl on each dimer atom, and the second is amorphous SiO₂ with 4.1 OH per nm²"], "method": "Plane-wave PAW DFT, on periodic slabs. Learned potentials quenched any glass and proposed the poses and paths, and r²SCAN+rVV10 refined the lowest, so it gives the structures, bond lengths and charges. The other functionals' energies are single points on those structures, with hybrids only where the slab has a gap. A lower pose or path may exist, and only a few sorts of first reaction were searched.", "known_errors": "Such calculations failed our test of whether they predict a measured selectivity. A kinetic rule, which we fixed beforehand, turned their energies into a call of growth on one surface, on the other, or with no selectivity. It was right for 22 of 50 published cases (44%), where always saying “no selectivity” is right for 25. Of the 25 selective cases it got 6 and had 3 backwards, and it called 9 of the other 25 selective. Where all the functionals agreed it was right for 19 of 38. On 24 further cases it got 11, as does that same guess. This tests the slabs, the energies and that rule together, and says nothing of any one energy's accuracy. The simpler comparisons of rates that are given here weren't tested themselves, and neither they nor the methods' agreement should be read as a forecast of whether or where a film grows. Each surface is one small, ideal patch, which is taken to stay as it is. A rate is that of the most reactive site that was found, however scarce, so a face with few such sites can seem as reactive as one with many. Steps, grain boundaries, dirt, later reactions, the precursor's decomposition in the gas and the growth of nuclei are left out, so a ratio of first steps' rates isn't a film's selectivity. This method's transition states missed our check against measurements: r²SCAN+rVV10 put 18 of 19, mostly of small molecules on silicon and metals, lower against the gas than experiments do, and was off by 0.38 eV on average (76% of their mean size, or 3.7 decades in a rate at 250 °C), and rev-vdW-DF2 by 0.30 eV (59%). A second check judged r²SCAN+rVV10's mean errors by pass marks that we fixed beforehand. Its measurements are mostly of small molecules, and its desorptions mostly of weakly bound ones, near 200 K. The 55 free-energy barriers to desorption from metals were 22% off, mostly too high, which passes, but is no better than guessing one value for all (rev-vdW-DF2 was 30% off, mostly too low, and misses). Without Au and Ag r²SCAN+rVV10's error is 32%, which would miss. The 31 on bare oxides and graphite were 18% off, which passes (rev-vdW-DF2 was 29% off, and misses). The 20 prefactors of desorption were 1.5 decades off, mostly too high, which only just passes, but is no better than guessing one value for all. The 16 free-energy barriers to a first reaction on metals were 26% off, mostly too low, which misses (rev-vdW-DF2 was 26% off, mostly too low, and misses). The 14 free-energy barriers to a layer's decomposition on metals were 51% off, mostly too high, which misses, and is no better than guessing one value for all (rev-vdW-DF2 was 50% off, and misses). The worst was four times too high, in a perfect layer that left its fragments no free site, and 3 more layers gave no value. The 10 chances that a precursor reacts at a collision were 4.2 decades off, too high in 8, which misses, and is no better than guessing one value for all (rev-vdW-DF2 was 4.0 decades off, too high in 8, and misses). About half of those references are our estimates from the dose that saturates a face, whereas the calculation is for its best site. The 12 chances that H₂ or CH₄ reacts at a collision with a metal were 1.6 decades off, too high in 12, which passes (rev-vdW-DF2 was 1.0 decades off, too high in 10, and passes). The 43 full layers' densities were 27% off, which misses. On metals the outcome was right for 42 of 43 molecules that react on heating, and 18 of 27 that leave whole, which misses. Another 5 of its slowest cases hadn't ended. No rate was checked for a precursor of Mo, Ru or Hf, on a native oxide, or for any precursor on a layer. The SiO₂ slab isn't in its lowest form. The values here count from the slab as it was prepared, unless they say otherwise.", "definitions": "Energies are electronic ones, in eV, with no zero-point term. A binding energy, a top and a reaction energy count from the surface and the molecule apart, and are negative where they lie lower. A reaction's top is its highest saddle, or what stands in for one, and its products may lie higher still. Its barrier is that top above the whole molecule's bound state, as it's given. No barrier was searched between that state and the gas or a path's start, so the desorption barrier is taken as the binding's size. A reaction's values are those of the site where its path was followed, and its product may lie lower at another. A table of the fastest reaction's rates takes each method's own fastest at each temperature. A star marks what is bound to the surface, and ·H a molecule or ligand that has taken up a hydrogen.", "rates": {"about": "Rates are by transition-state theory, from each named method's energies on r²SCAN+rVV10's structures, with a value for each temperature. The spread is the range of the methods' logarithms. rev-vdW-DF2 and optB88-vdW are close kin, so their agreement shows little. Gases are ideal, with their translation, rigid rotation, symmetry number and spin. Calculated vibrations are r²SCAN+rVV10's harmonic ones, of the whole molecule and of the surface's light atoms that it engages. A small imaginary one counts as real, and any under 50 cm⁻¹ is raised to that. Estimated vibrations come from a rule of ours, which turns a gas's rigid motions into soft vibrations and is fitted to calculated ones, so their prefactors are only typical ones. On 919 calculated states, most of them outside that fit, it misses the free energy's thermal part by 12% on average (about 13-fold in a rate at 280 °C), and by far more with bulky ligands, so it's shifted to match a like calculated state where there is one. Every site is taken to cover 0.2 nm², to match the calculated one, to ignore its neighbours and to trap each molecule that strikes it while it's empty. Desorption follows from that by detailed balance. “At once” marks a constant over kT/h, about 10¹³ s⁻¹, where this theory fails and no spread is given. A reaction's rate is how fast an unreacted site is converted for good, if that were its only reaction. A product can fall back until its by-product leaves, or until a further step uses it up, which is assumed to take a second. Only the time that a site spends unreacted is counted, so a rate can exceed that step's. The rate includes the wait for a molecule, so it can't exceed the collisions, and methods that all reach that limit may still differ on the barrier. Tunnelling, other conformers and a weakly bound molecule's free gliding are left out, so the spread isn't the whole error. These are single steps on an ideal face, and not rates of growth.", "celsius": [400, 500, 600], "pressures_Pa": {"precursor": 10}}, "surfaces": {"Cl-terminated SiGe": {"is": "Si₀.₅Ge₀.₅(100)-(2×1), with one Cl on each dimer atom", "note": "The alloy is one random arrangement, with each layer half Ge and every dimer Si–Ge, whereas Ge gathers at a real face.", "slab's_band_edges_from_the_vacuum_eV": {"r²SCAN+rVV10": {"highest_filled": -6.31, "lowest_empty": -4.83}, "HSE06-D3(BJ)": {"highest_filled": -6.61, "lowest_empty": -4.71}}}, "SiO₂": {"is": "amorphous SiO₂ with 4.1 OH per nm²", "note": "This is one patch of 1.5 nm² of one glass, whose sites differ from each other and from other patches'. It has strained small rings, and hollows about 5 Å deep.", "slab's_band_edges_from_the_vacuum_eV": {"r²SCAN+rVV10": {"highest_filled": -8.15, "lowest_empty": -1.93}, "HSE06-D3(BJ)": {"highest_filled": -9.09, "lowest_empty": -1.75}}}}, "precursor_on_the_clean_surfaces": {"Cl-terminated SiGe": {"cell": "1.22 nm², 80 atoms before the gas, 2×2 k-points and 510 eV", "whole_molecule": {"held_by": "no bond or hydrogen bond, going by distances", "shortest_distances_Å": {"its Si to the face's Cl": 3.62}, "binding_energy_eV": {"r²SCAN+rVV10": -0.2, "rev-vdW-DF2": -0.19, "optB88-vdW": -0.27, "HSE06-D3(BJ)": -0.26, "ωB97M-V": -0.23, "spread": "0.08 eV (40%)"}, "vibrations": "calculated", "desorption": {"log10_rate_constant_per_second": {"r²SCAN+rVV10": ["at once", "at once", "at once"], "rev-vdW-DF2": ["at once", "at once", "at once"], "optB88-vdW": ["at once", "at once", "at once"], "HSE06-D3(BJ)": ["at once", "at once", "at once"], "ωB97M-V": ["at once", "at once", "at once"]}}}, "fastest_reaction_by_r²SCAN+rVV10_at_500_C": {"equation": "Cl* + SiH₃Cl → H* + SiH₂Cl₂", "sort": "a swap of its H for the face's Cl", "lengths_at_its_top_Å": {"Cl–Si, parting": 2.32, "Si–H, parting": 1.7, "Si–Cl, forming": 2.49, "H–Si, forming": 1.63}, "barrier_eV": {"r²SCAN+rVV10": 1.4, "rev-vdW-DF2": 1.33, "optB88-vdW": 1.37, "HSE06-D3(BJ)": 1.4, "ωB97M-V": 1.55, "spread": "0.22 eV (16%)"}, "top_eV": {"r²SCAN+rVV10": 1.2, "rev-vdW-DF2": 1.15, "optB88-vdW": 1.1, "HSE06-D3(BJ)": 1.14, "ωB97M-V": 1.32, "spread": "0.22 eV (18%)"}, "desorption_barrier_of_the_by_product_eV": {"r²SCAN+rVV10": 0.27, "rev-vdW-DF2": 0.25, "optB88-vdW": 0.36, "HSE06-D3(BJ)": 0.36, "ωB97M-V": 0.32, "spread": "0.11 eV (41%)"}, "vibrations": "calculated", "log10_prefactor_per_second_at_500_C": 11.0}, "log10_rate_of_the_fastest_reaction_per_site_per_second": {"r²SCAN+rVV10": [-9.0, -7.7, -6.7], "rev-vdW-DF2": [-8.6, -7.4, -6.4], "optB88-vdW": [-8.2, -7.0, -6.1], "HSE06-D3(BJ)": [-8.5, -7.3, -6.4], "ωB97M-V": [-9.8, -8.5, -7.4], "spread": [1.6, 1.5, 1.3]}, "other_reactions": [{"equation": "SiH₃Cl → SiH₃* + Cl*, opening one of the face's Si–Ge bonds", "r²SCAN+rVV10": {"top_eV": 2.18, "reaction_energy_eV": 1.09}, "notes_on_the_results": {"doubts": ["At 500 °C its product mostly falls back.", "A path with a saddle 0.23 eV lower was passed over, for its poorer product or its other stages."]}}]}, "SiO₂": {"cell": "1.45 nm², 101 atoms before the gas, 1×1 k-points and 540 eV", "whole_molecule": {"held_by": "no bond or hydrogen bond, going by distances", "shortest_distances_Å": {"its Si to the face's O": 3.05}, "bader_charge_of_the_bound_molecule_e": 0.01, "binding_energy_eV": {"r²SCAN+rVV10": -0.55, "rev-vdW-DF2": -0.52, "optB88-vdW": -0.67, "HSE06-D3(BJ)": -0.64, "ωB97M-V": -0.6, "spread": "0.15 eV (27%)"}, "vibrations": "calculated", "desorption": {"log10_prefactor_per_second_at_500_C": 14.8, "log10_rate_constant_per_second": {"r²SCAN+rVV10": [11.9, 12.3, 12.6], "rev-vdW-DF2": [12.1, 12.5, 12.7], "optB88-vdW": [11.0, 11.5, 11.8], "HSE06-D3(BJ)": [11.2, 11.7, 12.0], "ωB97M-V": [11.5, 12.0, 12.3], "spread": [1.1, 1.0, 0.9]}}}, "fastest_reaction_by_r²SCAN+rVV10_at_500_C": {"equation": "O–H* + SiH₃Cl → O–SiH₃* + HCl", "sort": "exchange of its Cl with the face's O–H", "lengths_at_its_top_Å": {"O–H, parting": 0.97, "Si–Cl, parting": 2.35, "H–Cl, forming": 2.31, "Si–O, forming": 1.98}, "barrier_eV": {"r²SCAN+rVV10": 0.95, "rev-vdW-DF2": 1.01, "optB88-vdW": 1.08, "HSE06-D3(BJ)": 1.09, "ωB97M-V": 1.04, "spread": "0.14 eV (15%)"}, "top_eV": {"r²SCAN+rVV10": 0.4, "rev-vdW-DF2": 0.49, "optB88-vdW": 0.41, "HSE06-D3(BJ)": 0.44, "ωB97M-V": 0.44, "spread": "0.09 eV (22%)"}, "desorption_barrier_of_the_by_product_eV": {"r²SCAN+rVV10": 0.43, "rev-vdW-DF2": 0.39, "optB88-vdW": 0.43, "HSE06-D3(BJ)": 0.42, "ωB97M-V": 0.35, "spread": "0.08 eV (19%)"}, "vibrations": "calculated", "log10_prefactor_per_second_at_500_C": 11.3}, "log10_rate_of_the_fastest_reaction_per_site_per_second": {"r²SCAN+rVV10": [-3.4, -2.8, -2.4], "rev-vdW-DF2": [-4.0, -3.4, -2.9], "optB88-vdW": [-3.4, -2.9, -2.4], "HSE06-D3(BJ)": [-3.7, -3.1, -2.7], "ωB97M-V": [-3.7, -3.1, -2.7], "spread": [0.6, 0.6, 0.5]}, "other_reactions": [{"equation": "O–H* + SiH₃Cl → O–SiH₂Cl* + H₂", "r²SCAN+rVV10": {"top_eV": 0.61, "the_same_with_the_product_settled_to_a_lower_form_which_the_rates_do_not_use_eV": -1.14}}]}}, "comparison": {"about": "These are calculated steps on ideal slabs, and no forecast of whether or where a film grows, even where the methods agree. A rule that we built on such steps called 22 of 50 published cases of selective deposition rightly (44%), where always saying “no selectivity” gets 25. What follows comes from the same states as the rates above. The precursor's uptake is how often an empty site gains it for at least a second. Where the bound molecule stays that long, every collision is assumed to count, less any that a calculated saddle before that state turns back. Otherwise it's the collisions times the chance of its likeliest reaction that leaves its central atom there. It has a range where a product can fall back or carry that atom off, or where the whole molecule, if it ignored its neighbours, would fill most sites but leaves within a second, as the further step that uses that state up takes a second or no time. Where r²SCAN+rVV10 has a by-product leave within that second, its calculated exit is the further step, and gives no range.", "log10_of_the_precursor's_uptake_on_Cl-terminated SiGe_over_that_on_SiO₂": {"r²SCAN+rVV10": ["-18.3 to -5.6", "-17.7 to -4.9", "-17.2 to -4.3"], "rev-vdW-DF2": ["-17.1 to -4.6", "-16.7 to -4.0", "-16.3 to -3.5"], "optB88-vdW": ["-17.1 to -4.8", "-16.6 to -4.2", "-16.2 to -3.7"], "HSE06-D3(BJ)": ["-17.2 to -4.9", "-16.7 to -4.2", "-16.4 to -3.7"], "ωB97M-V": ["-16.6 to -6.2", "-16.2 to -5.3", "-15.9 to -4.7"], "spread": [1.7, 1.5, 1.3]}, "at_500_C": "By r²SCAN+rVV10, on Cl-terminated SiGe the precursor is taken up by reacting (SiH₃Cl → SiH₃* + Cl*, opening one of the face's Si–Ge bonds), at under 10^-10 s⁻¹, or at about 10^-8 s⁻¹ if the product of another path (Cl* + SiH₃Cl → H* + SiH₂Cl₂), which can fall back or desorb, is used up at once. On Cl-terminated SiGe that reaction may have an easier way than the one that is given, so the rate may be too low. On SiO₂ the precursor is taken up by reacting (O–H* + SiH₃Cl → O–SiH₃* + HCl), at about 10^-3 s⁻¹. Its calculated uptake is at least tenfold faster on SiO₂ by all 5 methods."}, "run_times": {"about": "Measured hours of all the calculations that this pair draws on, most of which other records share. A card is a GPU.", "programs": ["dft", "dft", "PET-MAD-S 1.6.0", "simple-dftd3 1.7"], "r²SCAN+rVV10": {"core_hours": 121.65}, "rev-vdW-DF2": {"core_hours": 6.94}, "optB88-vdW": {"core_hours": 6.62}, "HSE06-D3(BJ)": {"core_hours": 33.75}, "ωB97M-V": {"core_hours": 220.58, "card_hours": 0.01}, "searches, and other runs": {"core_hours": 90.38, "card_hours": 0.1}}}